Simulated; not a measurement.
{"formula": "K2AlF5·H2O", "space_group": "Cmcm", "property": "point defect", "of": {"defect": "Ba on K's site"}, "method": {"name": "HSE06 supercell at one k-point, with the atoms held where r²SCAN left them after a search in PBEsol, and corrected for its size", "program": "VASP 6.6.1, with our DFT code for the band gap and the permittivities, and pydefect 0.10.1 for the correction"}, "notes": ["Charges from +1 to −1 were calculated, in a supercell of 88 atoms whose images lie 11.0 Å apart. There, at one mean-value k-point, away from Γ, VASP relaxed eleven defect structures with PBEsol, and then, with r²SCAN, the best at each charge that the defect held. A relaxation stops, often at its first step in the second functional, once it is predicted to gain under 4 meV more in the first or 8 meV in the second, and that gain is counted. One that runs out of steps may have up to 50 meV left. The size correction (after Kumagai and Oba) uses a static permittivity of 5.5 to 6.1 by axis.", "This Ba has its usual valence at a charge of +1, so at −1 the last electrons may be trapped on the host's atoms beside it. Only the nearest neighbours are listed, so longer bonds may be left out.", "The remaining notes are on the crystal's structure and ground state.", "The gap in r²SCAN is typically 20 to 30% too narrow, by our tests."], "caution": "Some of these results are doubtful; see the notes after them.", "values": {"host_band_gap_eV": 8.35, "stable_charges": [1, -1], "transition_levels": [{"charges": "+1/-1", "above_valence_band_eV": 6.94, "below_conduction_band_eV": 1.42}]}, "structure": {"cell": {"a": 9.045, "b": 7.992, "c": 7.489}, "sites": [["K", "8g", 0.2161, 0.2809, 0.25], ["Al", "4a", 0, 0, 0], ["O", "4c", 0, 0.5315, 0.25], ["H", "8f", 0, 0.3938, 0.6474], ["F", "4c", 0, 0.0016, 0.25], ["F", "8e", 0.1967, 0, 0], ["F", "8f", 0, 0.2238, 0.5]], "relaxed_in": "r²SCAN", "starting_structure": "a measured one from the Crystallography Open Database"}, "ground_state": {"method": "r²SCAN", "program": "our DFT code", "energy_above_hull_meV_per_atom": 0, "magnetic_order": "none"}, "notes_on_the_results": {"notes": ["VASP then ran HSE06 on three of the defect's structures and on the perfect cell, with the atoms held. Those are the states that were stable in r²SCAN or might become so, and the hybrid hasn't tested any other charge. The valence-band top is the perfect cell's highest level, moved by r²SCAN's step from its k-point to the true top, and the gap of 8.4 eV is HSE06's by our DFT code.", "As the Fermi level rises through the gap, the defect's charge goes from +1 to −1. (+1/−1) lies 6.94 eV above the valence-band top and 1.42 eV below the conduction-band bottom. It takes more than one electron at once (negative U), and there the charge 0 lies 1.21 eV higher by a hydrogen-like estimate.", "Counting from the valence-band top, the study from r²SCAN's energies, in the same gap, has (+1/−1) at 6.85 eV.", "At a charge of +1, it has 10 F at 2.67 to 3.05 Å, 2 O at 2.77 to 3.14 Å and 2 H at 3.04 Å, where K had 10 F at 2.68 to 3.18 Å, 2 O at 2.80 to 3.25 Å and 2 H at 3.02 Å. At a charge of −1, it has 2 H at 2.46 to 3.09 Å, 2 O at 2.49 to 3.36 Å and 6 F at 2.62 to 2.94 Å, where K had 10 F at 2.68 to 3.18 Å, 2 O at 2.80 to 3.25 Å and 2 H at 3.02 Å (of which 1 H is now 3.43 Å away and 4 F are now 3.33 to 3.93 Å away), and lies 0.6 Å off the site, and one H atom has moved 3.0 Å off its site.", "At a charge of −1 the extra electrons spread widely from each of the search's usual starting structures that settled in PBEsol, whose conduction band lies too low. So four distorted starting structures were relaxed again at a k-point where that band lies 0.70 eV higher. The lowest structure that kept those electrons localised was relaxed in r²SCAN at the usual k-point, and kept them there too.", "HSE06 often makes so wide a gap too narrow, by a few tenths of an eV or, in the widest, by over 2 eV, so levels may lie further from one edge or both than is given, and one just inside the true gap may be missed."], "on_the_method": {"known_error": "Twenty donors' levels were 0.13 eV from measured ones on average, but the eight deeper than 0.1 eV were 0.3 off and the worst 1.2."}}, "run_times": {"this_property": ["Our DFT code, r²SCAN single point (22 atoms, 36 k-points): 26 s on 4 vCPUs (Intel Xeon).", "Our DFT code, HSE06 single point (22 atoms, 3×3×3 k-mesh): 17 s on 16 vCPUs (AMD EPYC).", "Our DFT code, r²SCAN single point with band energies (22 atoms, 64 k-points, bands at 4 k-points): 22 s on 4 vCPUs (Intel Xeon).", "Our DFT code, r²SCAN DFPT Γ-point phonons, permittivity and Born charges with their ground state (22 atoms, 36 k-points, further k-points of its own for the field's response): 30 s on 16 vCPUs (AMD EPYC).", "pydefect, finite-size charge corrections, 19 runs: 1 to 3 s each on 4 vCPUs, summing to 37 s.", "Its runs, timed or not, include those on the perfect crystal, and the semilocal search for the defect's structures."]}}